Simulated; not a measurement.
{"series": "Capture at the (0/-1) level of Al on a group-IV site, in several hosts", "what_changes": "the host", "about": "These values are gathered from the members' own records, and the series may have further members that aren't given here. A pair of members is compared in the methods that have both. The methods disagree on it if two put it in opposite orders, each by more than any stated margin, and it's otherwise too close to tell if one is within that margin. Signs are counted likewise. A percentage is null where the mean size is within the margin. Agreement between methods doesn't show that they're right.", "quantities": [{"quantity": "the level above the valence band, in eV", "methods_and_checks": ["DFT, in supercells of 120 to 224 sites, with the screened hybrid HSE06, r²SCAN with 1/ε∞ of exact exchange (DD-r²SCAN), the middle-range hybrid HISS and plain r²SCAN. Each has its own band edges and its own curves, along the line between the two charges' minima. A small v is a vacancy. HSE06's levels passed their lab check, missing 55 measured ones, mostly in Si, Ge and GaN, by 0.13 eV on average (10% of the gap), while HISS's and r²SCAN's failed it. HSE06's differences within a host missed by 0.14 eV, nearly their own mean size, its only three in oxides were about 0.4 eV too shallow, and no gate oxide or silicon nitride was checked."], "members": [{"member": "Al_Si in 3C-SiC", "HSE06": 0.19, "DD-r²SCAN": 0.32, "HISS": 0.34}, {"member": "Al_C in 4H-SiC", "note": "It lies on the hexagonal site of C. Its own record has further notes. The search for starts, in HSE06 or r²SCAN, met a state well under its own lowest Al_C(0), at this charge or another, in which the host had rearranged further or another defect had formed. That state wasn't taken as a start. The search for starts, in HSE06 or r²SCAN, met a state well under its own lowest Al_C(-1), at this charge or another, in which the host had rearranged further or another defect had formed. That state wasn't taken as a start.", "DD-r²SCAN": 2.01, "HISS": 2.13, "r²SCAN": 1.53}, {"member": "Al_Si in 4H-SiC", "note": "It lies on the hexagonal site of Si.", "HSE06": 0.12, "DD-r²SCAN": 0.25, "HISS": 0.25}, {"member": "Al_C in diamond", "note": "Its own record has further notes.", "HSE06": 0.9, "DD-r²SCAN": 1.01, "HISS": 1.09, "r²SCAN": 0.58}]}, {"quantity": "the mean of the two charges' relaxation energies, in eV", "methods_and_checks": ["DFT, in supercells of 120 to 224 sites, with the screened hybrid HSE06, r²SCAN with 1/ε∞ of exact exchange (DD-r²SCAN), the middle-range hybrid HISS and plain r²SCAN. Each has its own band edges and its own curves, along the line between the two charges' minima. A small v is a vacancy. These missed their lab check: 20 in HSE06, mostly in GaN, were too large by 0.17 eV on average (53% of their mean), as an offset and not a factor, though changes within a host were good to 28%."], "members": [{"member": "Al_Si in 3C-SiC", "note": "HSE06's, DD-r²SCAN's and HISS's rest on an extended curve.", "HSE06": 0.26, "DD-r²SCAN": 0.28, "HISS": 0.49}, {"member": "Al_C in 4H-SiC", "note": "It lies on the hexagonal site of C. Its own record has further notes.", "HSE06": 0.36, "DD-r²SCAN": 0.37, "HISS": 0.41, "r²SCAN": 0.33}, {"member": "Al_Si in 4H-SiC", "note": "It lies on the hexagonal site of Si. HSE06's, DD-r²SCAN's and HISS's rest on an extended curve.", "HSE06": 0.18, "DD-r²SCAN": 0.2, "HISS": 0.47}, {"member": "Al_C in diamond", "note": "Its own record has further notes. r²SCAN's rests on an extended curve.", "HSE06": 0.22, "DD-r²SCAN": 0.24, "HISS": 0.3, "r²SCAN": 0.08}], "agreement": {"margin": 0.03, "all methods": {"on_each_member's_sign": {"agree": 4, "disagree": 0}, "on_each_pair's_order": {"agree": 2, "disagree": 3, "too_close_to_tell": 1}}, "DD-r²SCAN against HSE06": {"on_each_member's_sign": {"agree": 4, "disagree": 0}, "on_each_pair's_order": {"agree": 6, "disagree": 0}, "mean_difference": 0.0175, "mean_absolute_difference_as_percent_of_the_mean_size": 6.9, "mean_absolute_difference_in_changes_between_members_as_percent_of_their_mean_size": 5.2}, "HISS against HSE06": {"on_each_member's_sign": {"agree": 4, "disagree": 0}, "on_each_pair's_order": {"agree": 2, "disagree": 3, "too_close_to_tell": 1}, "mean_difference": 0.162, "mean_absolute_difference_as_percent_of_the_mean_size": 63.7, "mean_absolute_difference_in_changes_between_members_as_percent_of_their_mean_size": 150.0}, "r²SCAN against HSE06": {"on_each_member's_sign": {"agree": 2, "disagree": 0}, "on_each_pair's_order": {"agree": 1, "disagree": 0}, "mean_difference": -0.085, "mean_absolute_difference_as_percent_of_the_mean_size": 29.3, "mean_absolute_difference_in_changes_between_members_as_percent_of_their_mean_size": 78.6}}}, {"quantity": "the classical barrier to capturing an electron, in eV, where the level is in the gap and the curves give one under 2.5", "methods_and_checks": ["DFT, in supercells of 120 to 224 sites, with the screened hybrid HSE06, r²SCAN with 1/ε∞ of exact exchange (DD-r²SCAN), the middle-range hybrid HISS and plain r²SCAN. Each has its own band edges and its own curves, along the line between the two charges' minima. A small v is a vacancy. These missed their lab check: half of 16 in HSE06 were 0.12 to 2.3 eV where the measured activation energy is under 0.09, so a high one doesn't show that the real capture is slow."], "members": [{"member": "Al_Si in 3C-SiC"}, {"member": "Al_C in 4H-SiC", "note": "It lies on the hexagonal site of C. Its own record has further notes."}, {"member": "Al_Si in 4H-SiC", "note": "It lies on the hexagonal site of Si. HSE06's is over 2.5."}, {"member": "Al_C in diamond", "note": "Its own record has further notes. HSE06's is over 2.5."}]}, {"quantity": "the classical barrier to capturing a hole, in eV, where the level is in the gap and the curves give one under 2.5"}]}